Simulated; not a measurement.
{"formula": "AgIn(HPO4)2", "space_group": "P2_1/c", "property": "refractive index and optical absorption", "method": {"name": "r²SCAN by independent particles, moved to HSE06's gap, without excitons, local fields, phonons or spin–orbit coupling", "program": "dft", "known_error": "In our tests on 54 crystals with direct gaps over 1.2 eV, it missed the refractive index measured below the gap by 3% on average, while Abbe numbers were about a quarter too high, and absorption near the edge was often only half the measured."}, "notes": ["The remaining notes are on the crystal's structure and ground state.", "r²SCAN puts Cu's and Ag's filled d levels too high, so such a compound's gap is typically 0.8 to 1.5 eV too narrow, and can close."], "caution": "Some of these results are doubtful; see the notes after them.", "values": {"refractive_index_at_long_wavelengths": 1.66, "electronic_permittivity": 2.77, "refractive_index_at_589_nm": 1.68, "refractive_index_at_589_nm_by_polarisation": {"at 40° from a": 1.67, "along b": 1.68, "at 45° from c": 1.68}, "birefringence_at_long_wavelengths": 0.015, "birefringence_at_589_nm": 0.015, "abbe_number": 66, "onset_of_direct_absorption_at_1_per_μm_eV": 5.68, "onset_above_band_gap_eV": 1.24, "onset_of_direct_absorption_at_10_per_μm_eV": 7.33, "direct_absorption_at_589_nm_per_μm": 0, "efficiency_of_an_ideal_solar_cell_0.5_μm_thick_by_direct_absorption_percent": 0.0}, "structure": {"cell": {"a": 6.645, "b": 14.553, "c": 6.669, "beta": 95.55}, "sites": [["Ag", "4e", 0.2, 0.0703, 0.4847], ["In", "4e", 0.2355, 0.6076, 0.3777], ["H", "4e", 0.0489, 0.2179, 0.8034], ["H", "4e", 0.4526, 0.2379, 0.59], ["P", "4e", 0.2444, 0.1181, 0.9946], ["P", "4e", 0.2772, 0.6539, 0.8793], ["O", "4e", 0.0907, 0.0997, 0.1466], ["O", "4e", 0.17, 0.7464, 0.8491], ["O", "4e", 0.2056, 0.5986, 0.0549], ["O", "4e", 0.1861, 0.2081, 0.8701], ["O", "4e", 0.2439, 0.5944, 0.6926], ["O", "4e", 0.2587, 0.0383, 0.8469], ["O", "4e", 0.4496, 0.1435, 0.105], ["O", "4e", 0.4895, 0.173, 0.5687]], "relaxed_in": "r²SCAN", "starting_structure": "a calculated one from the Materials Project"}, "ground_state": {"method": "r²SCAN", "program": "dft", "energy_above_hull_meV_per_atom": 0, "magnetic_order": "none"}, "notes_on_the_results": {"notes": ["Every transition is moved up by 1.40 eV, which makes the least direct gap 4.48 eV, as in HSE06. The band gap in HSE06 is 4.44 eV, and without phonons nothing is absorbed between the two.", "The transition across r²SCAN's least direct gap, at Γ, is weak: its Kane energy 2|p|²/m is 0.02 eV, as a mean over polarisations. That is summed over the 2 transitions within about 0.03 eV of the lowest. The first transition at that point whose mean Kane energy is 1 eV or more lies 2.68 eV higher.", "Direct absorption that is under 1 per μm, but can still matter in a thick piece, begins at the least direct gap of 4.48 eV.", "Some polarisation reaches 1 per μm at 5.59 eV, and at 5.91 eV all of them do, a spread of 0.33 eV. The first polarisation lies along b and the last nearly perpendicular to the ab plane, 90° apart.", "Spin–orbit coupling, which is left out, narrows the band gap by 0.05 eV, and may move the onsets by as much.", "The onsets share the error of HSE06's gap. In our tests on crystals other than halides to which it gave 4 to 6 eV, HSE06 missed 14 measured band gaps by 0.4 eV on average, nearly always too narrow, and 28 edges of absorption by as much, either way."]}, "run_times": {"this_property": ["HSE06 single point with band energies (56 atoms, 12 k-points, bands at 6 k-points): 35 s on 32 vCPUs (AMD EPYC).", "r²SCAN single point with independent-particle optics (56 atoms, 30 k-points, 331 bands, k·p interpolation between the k-points): 76 s on 16 vCPUs (AMD EPYC).", "r²SCAN single point with independent-particle optics (56 atoms, 30 k-points, 1 k-point for the optics, 82 empty bands): 46 s on 16 vCPUs (AMD EPYC).", "Together these used 51 vCPU-minutes."]}}